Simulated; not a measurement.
{"formula": "LuBiCl6", "space_group": "C2", "property": "spin–orbit splittings at the band edges", "method": {"name": "r²SCAN with spin–orbit coupling", "program": "dft", "known_error": "In our tests on 11 semiconductors with no atom heavier than tellurium, r²SCAN's split-off energies were typically 5% under the measured ones (in Carrier and Wei, arXiv:cond-mat/0403409), while its gaps are usually too narrow, and its spin splittings have had only one test against measurement (Sakano et al., arXiv:1205.3005)."}, "notes": ["The bands, and so the gap, were made self-consistent with spin–orbit coupling, with no atom moved.", "Coordinates of k are in the reciprocal axes of the conventional cell.", "The remaining notes are on the crystal's structure and ground state.", "Without spin–orbit coupling, the gap in r²SCAN+rVV10 of a compound of Pb, Bi or Po can be far wider than the real one, as it is in PbTe and Bi₂Te₃.", "With spin–orbit coupling a gap in r²SCAN+rVV10 is usually too narrow, so it needn't be nearer the real one than the gap without."], "structure": {"cell": {"a": 6.815, "b": 11.796, "c": 6.314, "beta": 110.92}, "sites": [["Lu", "2a", 0, 0, 0], ["Bi", "2a", 0, 0.6678, 0], ["Cl", "4c", 0.2274, 0.8414, 0.2543], ["Cl", "4c", 0.2332, 0.0051, 0.7546], ["Cl", "4c", 0.2467, 0.1542, 0.2491]], "relaxed_in": "r²SCAN+rVV10", "starting_structure": "a guess, made by putting other elements into another crystal's structure, and relaxing or resizing it with learned potentials"}, "values": {"r²SCAN_gap_without_the_coupling_eV": 4.44, "r²SCAN_gap_with_the_coupling_eV": 3.29, "valence_top_at": "near k = (0.22, 0.25, 0.22)", "conduction_bottom_at": "near k = (0.27, 0.97, −0.14)", "valence_spin_splitting_meV": 20, "conduction_spin_splitting_meV": 130}, "ground_state": {"method": "r²SCAN+rVV10", "program": "dft", "energy_above_hull_meV_per_atom": 13, "magnetic_order": "none"}, "notes_on_the_results": {"notes": ["Without the coupling, neither edge is a threefold level that lies clear of the other bands, so no split-off energy is given.", "Spins at the valence edge: the band's two branches lie 20 meV apart. The edge is a valley away from the k-points at which time reversal makes them meet, so it has no linear coefficient. Of such points the band comes nearest to the edge at the zone-boundary point k = (0, 0, 0.5), 77 meV lower, near which its branches part by 2αk, with α of 0.06 eV Å roughly across [1 0 1] and next to nothing along it.", "Spins at the conduction edge: the band's two branches lie 129 meV apart, with their spins roughly along [1 0 3]. The edge is a valley away from the k-points at which time reversal makes them meet, so it has no linear coefficient. Of such points the band comes nearest to the edge at the zone-boundary point k = (0, 1, 0), 54 meV higher, near which its branches part by 2αk, with α of 0.37 eV Å roughly along [1 0 0] and 0.10 across it."]}, "run_times": {"this_property": ["r²SCAN single point, 2 runs (8 atoms): 5 s (36 k-points) and 18 s (180 k-points) on 4 vCPUs.", "r²SCAN single point with band energies, 3 runs (8 atoms, 36 k-points): from 8 s (bands at 28 k-points) to 15 s (bands at 98 k-points) on 4 vCPUs (AMD EPYC), summing to 32 s.", "r²SCAN+SOC single point with band energies (8 atoms, 36 k-points, with a search for the band edges over many further k-points): 57 s on 16 vCPUs (Intel Xeon).", "Together these used 19 vCPU-minutes."]}}